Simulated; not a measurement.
{"formula": "EuCo9Si2", "space_group": "I4_1/amd", "property": "orbital make-up of the electronic states", "method": {"name": "r²SCAN, with Löwdin's projections of the states", "program": "our DFT code", "known_error": "In our tests on 61 crystals, our DFT code and VASP agreed within 0.05 eV on a centre and 1 point on a share nine times in ten, but another choice of orbitals often changes a share by 10 to 60% of itself, and typically moves a centre by 0.1 eV, or by 0.3 for an early metal's d and 0.7 for a metal's p."}, "notes": ["Our DFT code projects the states on free atoms' orbitals, made orthogonal by Löwdin's method, and our own script averages over energy, so counts and shares are approximate.", "A shell's centre is the mean energy of the middle 80% of its filled states, over all its element's atoms, and its marks are the means around their 10% and 90% points. Its count includes its share of the bonds, so a formally empty shell has one too.", "Energies are from the Fermi level, and states are counted down to −12 eV, or −17 for Eu 5d and Si 3p. A shell may have gaps between its marks, so its centre is a mean and needn't be a level. Weight in a distant band can pull a mark far out, and the centre too.", "Densities of states are of both spins, and are converged to about 5%, except beside narrow peaks and in dips. Those at the Fermi level are averaged over about 0.1 eV, so beside a steep edge they take in its tail.", "The rest of the states lies in shells that aren't named, such as most elements' outer s, or in no orbital, as between the atoms. Most metals' empty p shells aren't projected on, so their neighbours' counts and shares take in part of that weight.", "The d shell of Eu is wide enough to take in part of the neighbours' states, so its weight in the filled states and at the Fermi level can be too high.", "These states are calculated without spin–orbit coupling, which would split Eu 4f.", "The remaining notes are on the crystal's structure and ground state.", "r²SCAN puts Eu's filled 4f levels too high, which narrows the gap of a compound of divalent Eu or closes it, and its volume can be 5% too small. It also binds trivalent Eu too weakly, by about 0.6 eV for each Eu atom beyond its usual error, in our test against measurement. r²SCAN puts the magnetic metals Cr, Fe and Co too low in energy beside many of their compounds, so one that has been made can seem unstable, most of all where that element is among its competing phases.", "r²SCAN can give a metal moments that are too large, or that the real one lacks, and can choose the wrong order."], "values": {"filled_shells": {"Eu 5d": {"electrons_per_atom": 2.3, "centre_eV": -2.99, "lower_mark_eV": -7.0, "upper_mark_eV": -0.7}, "Eu 4f": {"electrons_per_atom": 6.7, "centre_eV": -0.45, "lower_mark_eV": -0.9, "upper_mark_eV": -0.2}, "Co 3d": {"electrons_per_atom": 7.8, "centre_eV": -2.54, "lower_mark_eV": -4.5, "upper_mark_eV": -0.8}, "Si 3p": {"electrons_per_atom": 3.1, "centre_eV": -4.78, "lower_mark_eV": -6.9, "upper_mark_eV": -1.5}}, "states_at_the_fermi_level_per_eV_per_atom": 0.88, "mean_states_per_eV_per_atom_in_ranges_from_the_fermi_level": {"−1.5 to 0 eV": 1.36, "−0.3 to 0 eV": 1.19, "0 to 0.3 eV": 0.88, "0 to 1.5 eV": 0.9}, "shares_at_the_fermi_level_percent": {"Co 3d": 67, "Eu 4f": 13, "Si 3p": 7, "Eu 5d": 4, "the rest": 9}, "states_at_the_fermi_level_per_eV_per_atom_of_its_element": {"Eu 5d": 0.42, "Eu 4f": 1.34, "Co 3d": 0.79, "Si 3p": 0.36}}, "structure": {"origin_choice": 2, "cell": {"a": 9.569, "c": 6.486}, "sites": [["Eu", "4a", 0, 0.75, 0.125], ["Co", "4b", 0, 0.25, 0.375], ["Co", "32i", 0.1227, 0.0421, 0.1921], ["Si", "8d", 0, 0, 0.5]], "relaxed_in": "r²SCAN", "starting_structure": "a calculated one from the Materials Project"}, "ground_state": {"method": "r²SCAN", "program": "our DFT code", "energy_above_hull_meV_per_atom": 95, "magnetic_order": "ferrimagnetic"}, "notes_on_the_results": {"notes": ["Within 1.5 eV of the Fermi level the density of states, per eV and atom and averaged over about 0.1 eV, is highest (2.25) at −0.45 eV. It stays above half of that from −0.68 to −0.18 eV. Within 1.5 eV of the Fermi level it is lowest (0.48) at the upper end of that range."]}, "run_times": {"this_property": ["Our DFT code, r²SCAN single point with density of states (24 atoms, 7×7×7 k-mesh, 12×12×12 k-mesh for the density of states, spin-polarised): 2.4 min on 16 vCPUs (AMD EPYC)."]}}